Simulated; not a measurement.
{"formula": "CrAu8", "space_group": "I4/mmm", "property": "optical response and colour of a metal", "method": {"name": "r²SCAN", "program": "dft", "known_error": "In our tests on 21 metals, its reflectance near 633 nm missed the measured one by 4 percentage points in the median, but by 19 to 28 in copper, TiN and AuAl₂, and in an earlier test by 38 in VN."}, "notes": ["The spectrum is that of independent particles, without local fields or spin–orbit coupling. The free electrons' damping isn't calculated, but taken as 0.1 eV. The transitions between bands are smeared by 0.1 eV, and their lifetimes, which would smooth peaks and dips, are left out.", "A reflectance is a flat surface's at normal incidence, and the colour is that of its mirror reflection in daylight. They and ε are means over polarisations. The film is free-standing and has that mean ε, and the sunlight is AM1.5G. The sphere is far smaller than the wavelength, and a value for a range is a mean over photon energy.", "r²SCAN puts the filled d bands of Au too high, so any transitions from them begin too low, in a true metal by some tenths of an eV. These are the figures of the magnetic order that is given, and can change much with that order. The plasma energy and colour can be far off if the moments are false.", "The lowest plasmon is taken as the first energy at which ε₁ rises through zero with an ε₂ under 2, or under 5 if that zero is sharp.", "The remaining notes are on the crystal's structure and ground state.", "r²SCAN puts the magnetic metals Cr, Fe and Co too low in energy beside many of their compounds, so one that has been made can seem unstable, most of all where that element is among its competing phases.", "r²SCAN can give a metal moments that are too large, or that the real one lacks, and can choose the wrong order."], "structure": {"cell": {"a": 8.729, "c": 4.094}, "sites": [["Cr", "2a", 0, 0, 0], ["Au", "8h", 0.3366, 0.3366, 0], ["Au", "8i", 0.3305, 0, 0]], "relaxed_in": "r²SCAN", "starting_structure": "a calculated one from the Alexandria database"}, "values": {"unscreened_plasma_energy_of_free_electrons_eV": 6.08, "least_unscreened_plasma_energy_over_polarisations_eV": 6.01, "polarisation_of_plasmon_and_onset": "none, as they are those of the mean ε", "lowest_plasmon_eV": null, "interband_onset_eV": null, "reflectance_percent": {"450 nm": 48, "550 nm": 59, "633 nm": 72, "650 nm": 74}, "permittivity_at_633_nm": {"ε1": -11, "ε2": 9.1}, "interband_ε2": {"0.5 eV": 110, "0.75 eV": 72, "1 eV": 29, "1.25 eV": 20, "1.5 eV": 15, "2 eV": 8.5, "3 eV": 8.2, "5 eV": 5.6}, "plasmonic_quality_−ε1/ε2_at_633_nm": 1.2, "colour_CIELAB": {"L*": 82, "a*": 4, "b*": 12, "C*": 13}, "sunlight_absorbed_by_an_opaque_piece_percent": 28, "daylight_through_a_10_nm_film_percent": 40, "width_of_hyperbolic_range_eV": 0.0, "absorption_of_a_small_sphere_in_water_um2_per_um3": {"400 to 700 nm": 27, "700 to 1350 nm": 3.0}, "mean_interband_ε2_from_800_to_2500_nm": 46}, "ground_state": {"method": "r²SCAN", "program": "dft", "energy_above_hull_meV_per_atom": 8, "magnetic_order": "ferromagnetic"}, "notes_on_the_results": {"notes": ["The free electrons' plasma energy is 6.08 eV (6.0 across c and 6.2 along c). The mean ε₁ first rises through zero at 5.86 eV, but with an ε₂ of 4.4 that is too damped to count as a plasmon. With such a loss a zero counts only if its width is under a fifth of its energy, and this one's width is 3.83 eV. The mean ε has no plasmon up to 22 eV.", "The mean ε₂ of the transitions between bands is already over 1 at 0.3 eV, the lowest energy that is looked at, so no onset is given.", "The absorption of a small sphere of it in water has no strong, clear peak between 0.5 and 5 eV, but rises to 74 μm² per μm³ by 5 eV. The sphere's plasmon needs ε₁ near −3.5 and a small ε₂."]}, "run_times": {"this_property": ["r²SCAN single point with independent-particle optics (9 atoms, 648 k-points, 52 empty bands, spin-polarised): 13 min on 16 vCPUs (AMD EPYC)."]}}